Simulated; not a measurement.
{"formula": "K4Au2SbP", "space_group": "Amm2", "property": "orbital make-up of the electronic states", "method": {"name": "r²SCAN+rVV10, with Löwdin's projections of the states", "program": "our DFT code", "known_error": "In our tests on 61 crystals, our DFT code and VASP agreed within 0.05 eV on a centre and 1 point on a share nine times in ten, but another choice of orbitals often changes a share by 10 to 60% of itself, and typically moves a centre by 0.1 eV, or by 0.3 for an early metal's d and 0.7 for a metal's p."}, "notes": ["Our DFT code projects the states on free atoms' orbitals, made orthogonal by Löwdin's method, and our own script averages over energy, so counts and shares are approximate.", "A shell's centre is the mean energy of the middle 80% of its filled states, over all its element's atoms, and its marks are the means around their 10% and 90% points. Its count includes its share of the bonds, so a formally empty shell has one too.", "Energies are from the valence-band top, and states are counted down to −12 eV, or −17 for K 3p, Sb 5s, Sb 5p and P 3p. A shell may have gaps between its marks, so its centre is a mean and needn't be a level. Weight in a distant band can pull a mark far out, and the centre too.", "The shares of the highest filled and the lowest empty state are means over any states that are degenerate with them. Those within 0.3 eV can differ, since a flatter band nearby can outweigh that state.", "These states are calculated without spin–orbit coupling, which would split Au 5d and Sb 5p.", "The remaining notes are on the crystal's structure and ground state.", "Without spin–orbit coupling, a narrow gap in r²SCAN+rVV10 of a compound of Sb, Te, Hg or Tl can be too wide as well as too narrow."], "caution": "Some of these results are doubtful; see the notes after them.", "values": {"filled_shells": {"K 3p": {"electrons_per_atom": 6.0, "centre_eV": -14.77, "lower_mark_eV": -15.0, "upper_mark_eV": -14.6}, "Au 5d": {"electrons_per_atom": 9.7, "centre_eV": -3.88, "lower_mark_eV": -4.9, "upper_mark_eV": -2.8}, "Sb 5s": {"electrons_per_atom": 1.7, "centre_eV": -8.55, "lower_mark_eV": -9.2, "upper_mark_eV": -5.0}, "Sb 5p": {"electrons_per_atom": 4.4, "centre_eV": -1.46, "lower_mark_eV": -4.1, "upper_mark_eV": -0.3}, "P 3p": {"electrons_per_atom": 4.4, "centre_eV": -1.75, "lower_mark_eV": -4.8, "upper_mark_eV": -0.3}}, "shares_within_0.3_eV_of_the_valence_band_top_percent": {"Sb 5p": 37, "P 3p": 37, "Au 5d": 13, "the rest": 13}, "shares_within_0.3_eV_of_the_conduction_band_bottom_percent": {"P 3p": 4, "Sb 5p": 3, "Au 5d": 1, "the rest": 92}, "shares_of_the_highest_filled_state_percent": {"P 3p": 42, "Sb 5p": 37, "Au 5d": 12, "the rest": 8}, "shares_of_the_lowest_empty_state_percent": {"P 3p": 3, "Sb 5p": 1, "the rest": 96}}, "structure": {"cell": {"a": 6.347, "b": 10.052, "c": 7.595}, "sites": [["K", "4d", 0, 0.1654, 0], ["K", "4e", 0.5, 0.1764, 0.3121], ["Au", "4c", 0.2657, 0, 0.6799], ["Sb", "2a", 0, 0, 0.4089], ["P", "2b", 0.5, 0, 0.9266]], "relaxed_in": "r²SCAN+rVV10", "starting_structure": "a calculated one from the Open Quantum Materials Database"}, "ground_state": {"method": "r²SCAN+rVV10", "program": "our DFT code", "energy_above_hull_meV_per_atom": 7, "magnetic_order": "none"}, "notes_on_the_results": {"notes": ["The highest energy at which K 3p holds most of the states is −14.53 eV, and the next band begins 4.15 eV above that.", "The rest of the states lies in shells that aren't named, such as most elements' outer s, or in no orbital, as between the atoms. At the conduction-band bottom it is so large that the named shells are a poor description. Most metals' empty p shells aren't projected on, so their neighbours' counts and shares take in part of that weight."]}, "run_times": {"this_property": ["Our DFT code, r²SCAN+rVV10 single point with density of states (8 atoms, 4×4×4 k-mesh, 9×9×9 k-mesh for the density of states): 21 s on 16 vCPUs (AMD EPYC)."]}}